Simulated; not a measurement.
{"formula": "CsAuTe3", "space_group": "C2/c", "property": "refractive index and optical absorption", "method": {"name": "r²SCAN+rVV10 by independent particles, moved to HSE06's gap, without excitons, local fields, phonons or spin–orbit coupling", "program": "dft", "known_error": "In our tests on 54 crystals with direct gaps over 1.2 eV, it missed the refractive index measured below the gap by 3% on average, while Abbe numbers were about a quarter too high, and absorption near the edge was often only half the measured."}, "notes": ["Local fields, which are strong in a molecule or a molecular ion, would lower the index most along its bonds, and can halve the birefringence. If p, d or f levels of Au and Te form a band edge, spin–orbit coupling mixes them, which can brighten a weak or forbidden transition, though not one that parity forbids, and can shrink the spread between polarisations.", "The onsets share the error of HSE06's gap. In our tests on 150 semiconductors to which it gave 1 to 4 eV, HSE06 missed the measured gap by 0.3 eV on average, and was up to about 1 eV too narrow in ionic ones.", "Coordinates of k are in the reciprocal axes of the conventional cell.", "The remaining notes are on the crystal's structure and ground state.", "Without spin–orbit coupling, a narrow gap in r²SCAN+rVV10 of a compound of Sb, Te, Hg or Tl can be too wide as well as too narrow."], "caution": "Some of these results are doubtful; see the notes after them.", "values": {"refractive_index_at_long_wavelengths": 3.24, "electronic_permittivity": 10.5, "refractive_index_at_589_nm": 3.48, "refractive_index_at_589_nm_by_polarisation": {"at 25° from c": 3.71, "along b": 3.36, "at 12° from a": 3.46}, "birefringence_at_long_wavelengths": 1.241, "birefringence_at_589_nm": 0.351, "abbe_number": null, "onset_of_direct_absorption_at_1_per_μm_eV": 1.41, "onset_above_band_gap_eV": 0.23, "onset_of_direct_absorption_at_10_per_μm_eV": 1.53, "direct_absorption_at_589_nm_per_μm": 34, "efficiency_of_an_ideal_solar_cell_0.5_μm_thick_by_direct_absorption_percent": 26.2}, "structure": {"cell": {"a": 7.228, "b": 12.937, "c": 8.243, "beta": 103.09}, "sites": [["Cs", "4e", 0, 0.1765, 0.25], ["Au", "4e", 0, 0.451, 0.25], ["Te", "4e", 0, 0.799, 0.25], ["Te", "8f", 0.2324, 0.4319, 0.0506]], "relaxed_in": "r²SCAN+rVV10", "starting_structure": "a calculated one, made by putting other elements into a structure from the Materials Project or the Crystallography Open Database and relaxing it with the learned potential PET-OMat"}, "ground_state": {"method": "r²SCAN+rVV10", "program": "dft", "energy_above_hull_meV_per_atom": 16, "magnetic_order": "none"}, "notes_on_the_results": {"notes": ["Every transition is moved up by 0.35 eV, which makes the least direct gap 1.41 eV, as in HSE06. The band gap in HSE06 is 1.17 eV, and without phonons nothing is absorbed between the two.", "The transition across r²SCAN+rVV10's least direct gap, at a point near k = (0.37, 0.71, −0.08), is weak: its Kane energy 2|p|²/m is 0.87 eV, as a mean over polarisations. The first transition at that point whose mean Kane energy is 1 eV or more lies 1.14 eV higher.", "Some polarisation reaches 1 per μm at 1.41 eV, and at 1.62 eV all of them do, a spread of 0.22 eV. The first polarisation lies at 50° from c and the last at 38° from c, 88° apart.", "Up to 8 eV, the mean ε₂, smoothed by 0.1 eV, has peaks of 12 at 2.0 eV and 7.7 at 5.4 eV.", "Light of 589 nm lies above the direct gap, so the index there is the real part of a complex one, which we haven't tested and which can change fast with the wavelength. The mean index doesn't rise from 656 nm to 486, where it is 3.93 and 3.05, so it has no Abbe number.", "Sunlight (AM1.5G) offers 41.3 mA/cm² above the band gap of 1.17 eV, of which a film 500 nm thick on a mirror, with no reflection at its front, absorbs 32.6 by direct transitions. With only the radiative loss of a perfect absorber with that gap, a film's efficiency would be 26.2%.", "Spin–orbit coupling, which is left out, narrows the least direct gap by 0.08 eV, and may move the onsets by as much."]}, "run_times": {"this_property": ["HSE06 single point with band energies (10 atoms, 45 k-points, bands at 8 k-points): 22 s on 16 vCPUs (AMD EPYC).", "r²SCAN+rVV10 single point with independent-particle optics (10 atoms, 48 k-points, 140 bands, k·p interpolation between the k-points): 1.7 min on 4 vCPUs (Intel Xeon).", "r²SCAN+rVV10 single point with independent-particle optics (10 atoms, 48 k-points, 1 k-point for the optics, 18 empty bands): 49 s on 4 vCPUs (Intel Xeon).", "Together these used 16 vCPU-minutes."]}}